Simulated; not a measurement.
{"formula": "RuRh2", "space_group": "I4/mmm", "property": "electric field gradients and quadrupole couplings", "method": {"name": "r²SCAN", "program": "dft", "known_error": "In our tests on 74 crystals, 83 quadrupole couplings of various elements lay typically 10% from the measured ones, and within 25% four times in five, though small ones can be far off."}, "notes": ["The gradients are for atoms at rest. Vzz is the tensor's principal value of largest size. A coupling is the size of eQVzz/h, for the isotope's tabulated quadrupole moment Q (Stone, IAEA, INDC(NDS)-0833, 2021)."], "caution": "Some of these results are doubtful; see the notes after them.", "values": {"sites": {"Ru": {"Vzz_1e21_V_per_m2": -1.04, "asymmetry": 0.0, "Vzz_axis": "along c", "isotope": "101Ru", "quadrupole_coupling_size_MHz": 11.5, "highest_NQR_line_MHz": 3.46}, "Rh": {"Vzz_1e21_V_per_m2": 0.77, "asymmetry": 0.0}}}, "structure": {"cell": {"a": 2.68, "c": 11.402}, "sites": [["Ru", "2a", 0, 0, 0], ["Rh", "4e", 0, 0, 0.3372]], "relaxed_in": "r²SCAN", "starting_structure": "a calculated one from the Alexandria database"}, "ground_state": {"method": "r²SCAN", "program": "dft", "energy_above_hull_meV_per_atom": 9, "magnetic_order": "none"}, "notes_on_the_results": {"notes": ["By Löwdin's projections, Ru's d orbitals hold 7.15 electrons, and dxy + dx²−y² − (dxz + dyz)/2 − dz² is 0.00, with z along the axis of Vzz. These counts move charge from anions to cations, so they compare only between sites with like neighbours, and to about 0.03 electron. A positive imbalance makes Vzz more positive, but uneven p orbitals, which aren't counted, often outweigh it.", "At Rh, a coarser mesh of k-points may change the gradient by up to a quarter, or by 0.04 × 10²¹ V/m² where it is small."]}, "run_times": {"this_property": ["r²SCAN single point with electric field gradients (3 atoms, 24,696 k-points): 10 s on 16 vCPUs (AMD EPYC).", "r²SCAN single point with electric field gradients (3 atoms, 9,000 k-points): 16 s on 4 vCPUs (AMD EPYC).", "r²SCAN single point (3 atoms, 5,400 k-points): 17 s on 4 vCPUs (AMD EPYC).", "Together these used 4.9 vCPU-minutes."]}}